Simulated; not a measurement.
{"formula": "BaMg5Ag2", "space_group": "Immm", "property": "surface energy and work function", "of": {"face": "(1 0 0)", "termination": "BaMg5Ag2, with BaMg5Ag2 at 2.24 Å beneath it as cut"}, "method": {"name": "r²SCAN on a slab", "program": "dft", "known_error": "In our r²SCAN tests, work functions were 0.2 eV too low on average and up to 0.7 (37 faces of 16 crystals), and five elements' mean surface energies within 21% of measurement; compounds' are untested."}, "notes": ["The surface stress is rough: in our test on one face of a metal, it went from 0.8 to 1.9 N/m with the mesh and the thickness.", "The cut breaks 13.1 Mg–Mg (3.19 to 3.23 Å), 8.7 Ba–Mg (3.88 Å), 8.7 Mg–Ag (2.90 Å) and 4.4 Ba–Ag (3.53 Å) bonds per nm², for the two new faces together.", "The slab is bare and stoichiometric. A learned potential (PET-OMat) chose its cut and starting positions, from which r²SCAN relaxed it. A reconstruction may have been missed, and no other thickness was tried."], "values": {"surface_energy_J_per_m2": 0.7, "work_function_eV": 3.31, "tensile_surface_stress_averaged_over_directions_N_per_m": 0.4, "outer_atoms_move_out_from_slab_middle_A": {"Mg": -0.14, "Ba": 0.09, "Ag": -0.15}}, "structure": {"cell": {"a": 4.48, "b": 8.414, "c": 10.876}, "sites": [["Ba", "2a", 0, 0, 0], ["Mg", "2d", 0.5, 0, 0.5], ["Mg", "8l", 0, 0.1846, 0.341], ["Ag", "4j", 0.5, 0, 0.2513]], "relaxed_in": "r²SCAN", "starting_structure": "a calculated one from the Alexandria database", "slab": {"atoms": 40, "thickness_A": 11.2, "surface_cell": {"a": 8.41, "b": 10.88, "gamma": 90.0}}}, "ground_state": {"method": "r²SCAN", "program": "dft", "energy_above_hull_meV_per_atom": 25, "magnetic_order": "none"}, "run_times": {"this_property": ["The learned potential PET-OMat, first guess at the structure, which DFT may not use (8 atoms): 9 s on 4 vCPUs (AMD EPYC).", "The learned potential PET-OMat, screening and relaxations of candidate slabs, 3 runs (at most 112 atoms): from 41 s (1 face) to 3.4 min (13 faces) on 16 vCPUs (AMD EPYC), summing to 4.8 min.", "r²SCAN relaxation in a fixed cell, 4 runs (cell with vacuum, 4 steps): from 29 s (16 atoms, 45 k-points) to 48 s (40 atoms, 20 k-points) on 16 vCPUs (AMD EPYC), summing to 2.4 min.", "r²SCAN single point, 8 runs: from 14 s (8 atoms, 1,127 k-points) to 69 s (16 atoms, 520 k-points) on 16 vCPUs (AMD EPYC), summing to 5.0 min.", "Together these used 3.3 vCPU-hours.", "These runs were for 4 cuts of its faces together."]}}